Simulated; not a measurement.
{"formula": "ZnF2", "space_group": "P4_2/nmc", "property": "orbital make-up of the electronic states", "method": {"name": "r²SCAN, with Löwdin's projections of the states", "program": "our DFT code", "known_error": "In our tests on 61 crystals, our DFT code and VASP agreed within 0.05 eV on a centre and 1 point on a share nine times in ten, but another choice of orbitals often changes a share by 10 to 60% of itself, and typically moves a centre by 0.1 eV, or by 0.3 for an early metal's d and 0.7 for a metal's p."}, "notes": ["Our DFT code projects the states on free atoms' orbitals, made orthogonal by Löwdin's method, and our own script averages over energy, so counts and shares are approximate.", "A shell's centre is the mean energy of the middle 80% of its filled states, over all its element's atoms, and its marks are the means around their 10% and 90% points. Its count includes its share of the bonds, so a formally empty shell has one too.", "What a shell has below the lowest energy that is counted, as in the 2s bands of N, O and F, is left out, so its count can be short.", "In our tests against measurement (in arXiv:1505.05245 and arXiv:2007.11150), r²SCAN put the d states of Zn and Cd 1.6 to 3.2 eV too high.", "Energies are from the valence-band top, and states are counted down to −12 eV, or −17 for Zn 3d. A shell may have gaps between its marks, so its centre is a mean and needn't be a level. Weight in a distant band can pull a mark far out, and the centre too.", "The shares of the highest filled and the lowest empty state are means over any states that are degenerate with them. Those within 0.3 eV can differ, since a flatter band nearby can outweigh that state.", "The remaining notes are on the crystal's structure and ground state.", "The gap of a halide in r²SCAN is typically 25 to 35% too narrow, by our tests."], "caution": "Some of these results are doubtful; see the notes after them.", "structure": {"origin_choice": 2, "cell": {"a": 3.503, "c": 5.432}, "sites": [["Zn", "2a", 0.75, 0.25, 0.75], ["F", "4d", 0.25, 0.25, 0.0891]], "relaxed_in": "r²SCAN", "starting_structure": "a calculated one from the Open Quantum Materials Database"}, "values": {"filled_shells": {"Zn 3d": {"electrons_per_atom": 10.0, "centre_eV": -2.74, "lower_mark_eV": -4.5, "upper_mark_eV": -0.7}, "F 2p": {"electrons_per_atom": 5.8, "centre_eV": -2.41, "lower_mark_eV": -4.7, "upper_mark_eV": -0.5}}, "shares_within_0.3_eV_of_the_valence_band_top_percent": {"F 2p": 61, "Zn 3d": 38, "the rest": 1}, "shares_within_0.3_eV_of_the_conduction_band_bottom_percent": {"F 2p": 3, "the rest": 97}, "shares_of_the_highest_filled_state_percent": {"F 2p": 60, "Zn 3d": 40, "the rest": 1}, "shares_of_the_lowest_empty_state_percent": {"F 2p": 1, "the rest": 99}}, "ground_state": {"method": "r²SCAN", "program": "our DFT code", "energy_above_hull_meV_per_atom": 64, "magnetic_order": "none"}, "notes_on_the_results": {"notes": ["The rest of the states lies in shells that aren't named, such as most elements' outer s, or in no orbital, as between the atoms. At the conduction-band bottom it is so large that the named shells are a poor description. Most metals' empty p shells aren't projected on, so their neighbours' counts and shares take in part of that weight.", "The remaining notes are on the crystal's structure and ground state.", "The crystal lies 64 meV per atom above another structure of this formula, a measured one (COD 2103615) in space group P4_2/mnm."]}, "run_times": {"this_property": ["Our DFT code, r²SCAN single point with density of states (6 atoms, 245 k-points, 2,560-point k-mesh for the density of states): 18 s on 4 vCPUs (Intel Xeon)."]}}